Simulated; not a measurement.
{"formula": "BaNiP", "space_group": "P2_1/c", "property": "plasma frequency and Fermi velocity", "method": {"name": "r²SCAN", "program": "The DFT code and BoltzTraP2 26.3.1", "known_error": "In our tests on 28 metals, its plasma frequencies missed the measured ones by 13% in the median and were mostly too high, most of all in the magnets Fe and FeSn, at 1.7 and 2.6 times the measured."}, "caution": "Some of these results are doubtful; see the notes after them.", "structure": {"cell": {"a": 6.146, "b": 7.39, "c": 7.407, "beta": 126.71}, "sites": [["Ba", "4e", 0.1226, 0.0058, 0.3127], ["Ni", "4e", 0.499, 0.1186, 0.1167], ["P", "4e", 0.4846, 0.6738, 0.6675]], "relaxed_in": "r²SCAN", "starting_structure": "a calculated one from the Open Quantum Materials Database"}, "values": {"plasma_frequency_eV": null, "rms_fermi_velocity_1e5_m_per_s": null, "resistivity_times_mean_free_path_1e-16_ohm_m2": null}, "ground_state": {"method": "r²SCAN", "program": "dft", "energy_above_hull_meV_per_atom": 0, "magnetic_order": "none"}, "notes_on_the_results": {"notes": ["The sums over the Fermi surface are at 300 K, without spin–orbit coupling. The plasma frequency is Drude's, unscreened. All electrons are taken to have one mean free path λ, which isn't calculated. Correlations that make electrons heavier are left out. The figures below failed a check, so they are only a guide, and aren't given as values.", "The plasma frequency is 0.48 eV along c, 0.25 along b and 0.12 normal to the bc plane, with a root mean square of 0.32. The root-mean-square velocity is 2.70 × 10⁵ m/s. On their own k-mesh, these sums have 0.012 states per eV and atom at the Fermi level.", "The resistivity times λ is 912 × 10⁻¹⁶ Ω m² along c, 2200 along b and 6100 normal to the bc plane, with a harmonic mean of 1700. A product of over 999 isn't given as a value, since it is only rough, and the k-mesh's noise can make it far too low.", "These figures aren't settled: between the two densest k-meshes that were used, the lowest, the middle and the highest plasma frequency differ by 0.00, 0.00 and 0.04 eV, and their root mean square by 6%.", "A plasma frequency under 0.2 eV may be mostly the k-mesh's noise.", "A check of the slopes at some points suggests that the interpolation makes the plasma frequency about 4% too high.", "The remaining notes are on the crystal's structure and ground state.", "The ground state's bands, in r²SCAN, touch or overlap only slightly, and that functional can close a real gap."]}, "run_times": {"this_property": ["r²SCAN single point with band energies, 25 runs (12 atoms, 180 k-points): from 14 s (bands at 93 k-points) to 44 s (bands at 1,149 k-points) on 16 vCPUs, summing to 13 min.", "BoltzTraP2, band interpolation and Boltzmann transport, 4 runs (12 atoms, 6 bands): from 2 s (93 irreducible k-points) to 12 s (1,630 irreducible k-points) on 4 vCPUs, summing to 19 s.", "BoltzTraP2, band interpolation and Boltzmann transport, 2 runs (12 atoms, 6 bands): 49 s (4,599 irreducible k-points) and 8.4 min (12,980 irreducible k-points) on 32 vCPUs (Intel Xeon).", "Together these used 8.5 vCPU-hours."]}}